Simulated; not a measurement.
{"formula": "BaBr4", "space_group": "P-1", "property": "relaxed structure and formation energy", "method": {"name": "r²SCAN+rVV10", "program": "dft"}, "notes": ["A learned potential took the relaxation's first steps, and DFT finished it. No distortion of lower symmetry was looked for, except any that an order of spins or orbitals brings, so the crystal may be unstable against one.", "The hull is built from a list of measured and predicted phases of these elements, in the same method. Most of those were relaxed by a learned potential and then loosely by DFT, which in a few left the potential's cell as it was.", "A label such as Br1 counts that element's sites, in the structure's order.", "The formation energy is relative to bcc Ba and solid Br₂.", "Our list of phases has no other structure of this formula, so none was compared.", "The gap of a halide in r²SCAN+rVV10 is typically 25 to 35% too narrow, by our tests."], "values": {"formation_energy_eV_per_atom": -1.509, "energy_above_hull_meV_per_atom": 25, "cohesive_energy_eV_per_atom": 3.14, "band_gap_eV": 2.12, "gap_is_direct": false, "least_direct_gap_eV": 2.16, "density_g_per_cm3": 4.62, "volume_Å3_per_atom": 32.83, "magnetic_order": "none", "dimensions_of_bonding": 3, "is_polar": false, "nearest_neighbours_Å": {"Br–Br": 2.41, "Ba–Br": 3.24}, "neighbours": {"Ba": "9 Br at 3.24 to 3.72 Å [2 more Br at 4.12 to 4.20 Å]", "Br1": "2 Br at 2.41 and 3.11 Å (167° apart) and 2 Ba at 3.55 and 3.72 Å", "Br2": "1 Br at 2.86 Å and 3 Ba (1 at 3.24, 1 at 3.35 and 1 at 3.40 Å)", "Br3": "1 Br at 3.11 Å and 3 Ba (2 at 3.27 and 1 at 3.29 Å)", "Br4": "2 Br at 2.41 and 2.86 Å (177° apart) and 1 Ba at 3.46 Å"}, "lowest_mixture_of_other_formulas": [{"formula": "BaBr2", "space_group": "Pnma", "share_of_atoms": 0.6, "formation_energy_eV_per_atom": -2.556, "structure_is_from": "the Materials Project"}, {"formula": "Br2", "share_of_atoms": 0.4}], "energy_above_that_mixture_meV_per_atom": 25}, "structure": {"cell": {"a": 5.299, "b": 8.267, "c": 8.009, "alpha": 109.97, "beta": 90.38, "gamma": 94.83}, "sites": [["Ba", "2i", 0.2281, 0.3774, 0.1978], ["Br", "2i", 0.0801, 0.0106, 0.7737], ["Br", "2i", 0.2444, 0.3786, 0.6032], ["Br", "2i", 0.2857, 0.7075, 0.0563], ["Br", "2i", 0.3994, 0.8382, 0.6073]], "relaxed_in": "r²SCAN+rVV10", "before_relaxation": {"source": "a calculated one from the Alexandria database", "space_group": "P-1", "cell": {"a": 5.358, "b": 8.48, "c": 8.519, "alpha": 109.93, "beta": 90.68, "gamma": 92.6}, "sites": [["Ba", "2i", 0.237, 0.3884, 0.2053], ["Br", "2i", 0.0847, 0.0184, 0.7886], ["Br", "2i", 0.252, 0.3759, 0.5892], ["Br", "2i", 0.2726, 0.6913, 0.0375], ["Br", "2i", 0.3995, 0.8435, 0.6205]]}}, "notes_on_the_results": {"notes": ["Through its 9 Br, Ba shares edges with 7 Ba.", "No moments survive from a start with parallel spins.", "The band gap is indirect, from the zone-boundary point k = (0.5, −0.5, 0.5) to a point near k = (−0.19, 0.08, 0.17). The least direct gap lies at the zone-boundary point k = (0.5, −0.5, 0.5). Here k is in the reciprocal axes of the conventional cell."], "on_the_method": {"known_error": "On compounds with a large volume per atom in our tests, it missed measured formation enthalpies by 0.06 eV per atom and volumes by 1.7% on average. Its competing phases and elements may have used any of our builds. Put on one zero, their energies agreed within 0.13 meV per atom in nine of ten, but about one magnetic run in fifty ended in another state."}}, "run_times": {"relaxation_and_ground_state": ["The learned potential PET-MAD, first guess at the structure, which DFT may not use (10 atoms): 12 s on 4 vCPUs (Intel Xeon).", "r²SCAN+rVV10 single point, 2 runs (10 atoms): 12 s (36 k-points, spin-polarised) and 39 s (128 k-points) on 4 vCPUs.", "r²SCAN+rVV10 relaxation (10 atoms, 36 k-points, 12 steps): 30 s on 4 vCPUs (AMD EPYC).", "r²SCAN+rVV10 single point with band energies, 4 runs (10 atoms, 36 k-points): from 13 s (bands at 15 k-points) to 32 s (bands at 113 k-points) on 4 vCPUs, summing to 74 s.", "Together these used 11 vCPU-minutes."]}}